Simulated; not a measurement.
{"material": "amorphous Zr₄₅Ta₃₇Ti₁₈ oxide", "family": "amorphous high-κ oxides", "design": {"base": "Zr", "second": "Ta", "second_percent": 37, "third": "Ti", "third_percent": 18, "fourth": null, "fourth_percent": 0, "nitrogen": 0}, "nominal_atomic_percent": {"O": 68.6, "Ta": 11.62, "Ti": 5.65, "Zr": 14.13}, "method": "One cell of this glass, which learned potentials quenched from the melt and DFT then relaxed. One cell's values scatter about the glass's. Springs kept the hot anions from pairing. So fast a quench leaves more disorder than a real glass has, and the composition may really crystallise or unmix. VASP then calculated the cells in r²SCAN+rVV10 at one k-point, without spin. A cell counts as relaxed if no force is over 0.15 eV/Å. A learned potential proposes how the ions follow a strain or a field, and directions in which it slides are pinned. That can leave one cell's modulus a fifth too high. The moduli are Voigt's averages, an upper bound. Neighbours are counted within 1.32 times the cation's usual distance to its three nearest anions, and their means are over the cations. The mean bond length averages each kind of bond's median. The formation energy is from the elements' crystals and molecules, whose runs had their own cutoff and k-meshes, with no correction. The electrons' responses are plain r²SCAN's. The spectrum is of independent electrons on a finer mesh, with the empty bands raised by HSE06's shift. Tauc's line is fitted where α is 30,000 to 200,000 per cm, and no gap is given where it ends well below the cells' lowest transitions. The index is at 633 nm, from ε∞ in a finite field, with that spectrum's dispersion.", "check_against_measurements": {"summary": "Against measurements on dense films and bulk glasses of oxides and oxynitrides, this method's mean error, and its root-mean-square error in a change, were: density 1% low and 5% (45 cases); Young's modulus 18% low and 21% (29 cases); index 1% high and 3% (34 cases); dielectric constant κ 3% low and 37% (76 cases); Tauc gap 13% low and 23% (31 cases, and 1 with no value). Over amorphous materials of all sorts, they were 1% high and 2% for 50 bond lengths, and 1% high and 13% for 53 coordination numbers. No formation energy or thermal conductivity was compared.", "properties": {"density": {"bar": "met", "least_change_taken_as_resolved": "12%"}, "Young's modulus": {"bar": "missed, with an error in a change of 21% (23% among films), against a bar of 11% and 64% for predicting no change", "least_change_taken_as_resolved": "26%"}, "refractive index": {"bar": "missed, with an error in a change of 4.1% among films, against a bar of 3.5% and 19% for predicting no change", "least_change_taken_as_resolved": "7%"}, "dielectric constant κ": {"bar": "missed, with an error in a change of 37% (45% among films), against a bar of 15% and 90% for predicting no change", "least_change_taken_as_resolved": "57%"}, "Tauc gap": {"bar": "missed, with an error in a change of 23%, against a bar of 9% and 39% for predicting no change", "least_change_taken_as_resolved": "26%"}, "mean bond length": {"bar": "missed, with an error in a change of 2.7% among films, against a bar of 2% and 22% for predicting no change", "least_change_taken_as_resolved": "4%"}, "mean coordination number": {"bar": "missed, with an error in a change of 13% (15% among films), against a bar of 10% and 69% for predicting no change", "least_change_taken_as_resolved": "17%"}}}, "known_limit": "In the comparison with measurements, five of nine films with much La or Zr had a calculated κ of 1.6 to 1.8 times the measured one, though two of LaLuO₃ had a third too little. So a rise in κ that comes from adding either may not be real.", "atoms_in_the_cell": {"O": 70, "Ta": 12, "Ti": 5, "Zr": 15}, "density_g_per_cm3": 6.101, "youngs_modulus_gpa": 104.76, "mean_coordination": 6.031, "mean_bond_length_angstrom": 2.043, "formation_energy_ev_per_atom": -3.329, "static_dielectric_constant": 20.377, "refractive_index": 2.156, "tauc_gap_ev": 4.602, "bulk_modulus_gpa": 98.59, "shear_modulus_gpa": 39.595, "electronic_dielectric_constant": 4.464, "hse06_gap_between_levels_at_gamma_ev": 4.516, "failures": [], "structure_from_the_learned_potential": {"cubic_cell_side_angstrom": 11.034, "positions_angstrom": {"O": [[8.445, 9.112, 1.164], [3.406, 7.01, 2.091], [2.61, 9.185, 3.748], [10.195, 10.804, 10.926], [6.204, 5.75, 2.297], [5.504, 1.723, 1.459], [9.758, 3.839, 0.091], [9.796, 6.65, 7.15], [1.599, 2.924, 1.709], [1.618, 7.546, 5.338], [0.044, 4.08, 7.303], [9.721, 10.884, 3.99], [10.102, 1.843, 8.502], [7.364, 0.581, 3.661], [3.346, 1.101, 10.792], [3.851, 9.409, 6.24], [7.179, 7.962, 6.375], [5.971, 0.04, 10.812], [2.494, 5.13, 6.625], [9.829, 8.569, 5.282], [1.273, 0.444, 4.595], [4.906, 4.651, 8.117], [3.105, 0.81, 2.281], [9.992, 7.718, 10.99], [7.516, 3.346, 7.273], [5.396, 9.397, 8.629], [3.86, 9.336, 0.174], [4.222, 6.396, 5.072], [7.794, 3.328, 3.326], [6.591, 0.841, 7.615], [0.597, 5.484, 1.544], [0.271, 5.981, 9.899], [9.203, 5.657, 2.271], [10.7, 8.356, 2.844], [8.015, 1.631, 9.758], [1.448, 6.996, 7.955], [2.413, 8.946, 8.99], [3.935, 4.3, 0.597], [2.339, 3.979, 9.155], [10.818, 5.495, 4.551], [5.129, 10.491, 2.641], [2.073, 2.829, 4.358], [6.204, 2.332, 5.341], [8.89, 1.516, 1.492], [8.09, 5.608, 4.834], [5.273, 2.528, 9.522], [8.126, 6.036, 0.136], [5.001, 8.167, 3.895], [4.02, 7.298, 7.84], [5.823, 7.578, 10.865], [4.099, 0.823, 7.432], [4.091, 0.636, 4.738], [7.011, 3.636, 0.557], [10.724, 2.502, 3.296], [10.573, 8.894, 8.634], [5.893, 4.805, 5.543], [6.096, 10.187, 5.378], [0.504, 10.84, 2.162], [1.076, 8.818, 0.242], [8.923, 2.249, 5.432], [7.71, 8.033, 3.78], [1.192, 9.773, 6.465], [8.649, 10.486, 6.666], [2.378, 5.418, 3.756], [4.65, 3.385, 3.413], [0.754, 2.336, 10.293], [3.469, 6.542, 10.153], [7.977, 8.402, 9.196], [1.517, 1.594, 7.539], [3.803, 2.985, 6.333]], "Ta": [[10.182, 5.597, 0.355], [1.447, 1.31, 2.854], [4.143, 8.308, 9.597], [4.41, 11.009, 0.857], [3.32, 5.501, 8.273], [10.503, 9.407, 1.081], [0.665, 7.89, 9.621], [7.764, 7.888, 10.924], [6.453, 1.955, 10.786], [9.01, 1.57, 3.339], [5.307, 10.485, 7.109], [7.521, 3.756, 5.345]], "Ti": [[7.564, 4.696, 1.866], [3.103, 7.253, 3.874], [4.328, 9.81, 4.175], [0.738, 2.86, 8.439], [2.319, 8.494, 6.906]], "Zr": [[4.608, 6.072, 0.94], [5.444, 1.58, 3.516], [9.859, 1.745, 10.653], [8.039, 9.866, 4.729], [0.436, 5.813, 6.496], [2.582, 1.414, 5.911], [0.827, 4.334, 3.159], [6.319, 6.863, 4.975], [2.665, 2.936, 10.96], [9.452, 6.942, 3.856], [0.544, 9.532, 4.487], [8.556, 1.437, 7.333], [8.967, 8.393, 7.383], [3.795, 4.37, 4.857], [5.434, 2.693, 7.477]]}}, "structure_relaxed_by_dft": {"cubic_cell_side_angstrom": 11.007, "positions_angstrom": {"O": [[8.404, 9.218, 1.189], [3.739, 6.765, 1.961], [2.727, 8.982, 3.696], [10.223, 0.066, 0.332], [6.333, 5.822, 2.521], [5.412, 1.788, 1.476], [9.582, 3.936, 0.259], [9.774, 6.846, 6.494], [1.56, 2.832, 1.678], [1.506, 7.594, 5.468], [10.807, 4.204, 7.446], [9.462, 10.847, 3.316], [10.059, 1.786, 8.516], [7.186, 0.705, 3.603], [3.23, 0.987, 10.721], [4.08, 9.131, 6.187], [7.113, 7.94, 6.431], [5.98, 0.185, 10.772], [2.45, 5.023, 6.592], [9.882, 8.903, 5.198], [1.021, 0.473, 4.674], [4.864, 4.552, 7.993], [3.168, 0.885, 2.308], [9.965, 7.793, 0.05], [7.454, 3.294, 7.235], [5.455, 9.271, 8.673], [3.934, 9.287, 0.192], [4.193, 6.382, 5.058], [7.719, 3.416, 3.301], [6.581, 0.779, 7.582], [0.678, 5.464, 1.539], [0.217, 6.045, 9.93], [9.256, 5.761, 2.403], [10.731, 8.234, 2.9], [7.917, 1.832, 9.67], [1.471, 6.891, 7.997], [2.455, 8.82, 9.044], [3.809, 4.165, 0.657], [2.296, 3.992, 9.147], [10.86, 5.318, 4.569], [5.126, 10.43, 2.596], [1.97, 2.728, 4.309], [6.089, 2.309, 5.327], [8.29, 1.803, 1.267], [8.068, 5.549, 4.9], [5.21, 2.534, 9.56], [8.125, 6.126, 0.254], [5.13, 8.057, 3.757], [3.996, 7.242, 7.827], [5.891, 7.516, 10.813], [4.106, 0.571, 7.422], [3.946, 0.473, 4.718], [6.591, 4.046, 0.57], [10.596, 2.361, 3.016], [10.6, 8.827, 8.498], [5.832, 4.777, 5.485], [6.122, 10.149, 5.265], [0.788, 10.537, 2.417], [1.018, 8.937, 0.252], [8.824, 2.177, 5.307], [7.803, 8.017, 3.849], [1.71, 9.967, 6.44], [8.574, 10.494, 6.563], [2.395, 5.378, 3.723], [4.547, 3.414, 3.407], [0.618, 2.537, 10.297], [3.69, 6.349, 10.122], [8.075, 8.429, 9.152], [1.502, 1.733, 7.601], [3.712, 2.778, 6.318]], "Ta": [[10.163, 5.687, 0.477], [1.466, 1.303, 2.915], [4.243, 8.187, 9.67], [4.418, 0.007, 0.818], [3.311, 5.442, 8.264], [10.48, 9.45, 1.286], [0.686, 7.929, 9.632], [7.813, 7.974, 10.908], [6.455, 2.135, 10.874], [8.791, 1.647, 3.098], [5.404, 10.275, 7.08], [7.447, 3.718, 5.329]], "Ti": [[7.637, 4.814, 1.935], [3.271, 7.126, 3.635], [4.453, 9.688, 4.132], [0.631, 2.961, 8.457], [2.454, 8.39, 6.931]], "Zr": [[4.929, 5.697, 0.829], [5.233, 1.576, 3.526], [9.724, 1.877, 10.654], [8.051, 9.932, 4.517], [0.482, 5.775, 6.489], [2.479, 1.098, 6.042], [0.856, 4.269, 3.124], [6.3, 6.807, 4.949], [2.597, 2.85, 10.902], [9.532, 6.941, 4.188], [0.753, 9.452, 4.429], [8.509, 1.46, 7.297], [8.915, 8.513, 7.256], [3.755, 4.316, 4.936], [5.334, 2.53, 7.479]]}}, "run_times": ["melt and quench on the learned potential PET-MAD-S 1.6 (with VASP's single points, to correct its pressure), 6 runs (102 atoms): 5,023 to 6,308 s each on 4 vCPUs (Intel Xeon).", "r²SCAN+rVV10 relaxation in VASP, 6 runs (102 atoms): 564 to 2,060 s each on 16 vCPUs (AMD EPYC).", "r²SCAN response to a field in VASP, 4 runs (102 atoms): 2,220 to 3,592 s each on 16 vCPUs (AMD EPYC).", "r²SCAN+rVV10 force constants in VASP, 4 runs (102 atoms): 795 to 1,128 s each on 16 vCPUs (AMD EPYC).", "r²SCAN+rVV10 elastic constants in VASP, 6 runs (102 atoms): 993 to 1,865 s each on 16 vCPUs (AMD EPYC).", "HSE06 levels in VASP, 4 runs (102 atoms): 185 to 351 s each on 16 vCPUs (AMD EPYC, Intel Xeon).", "r²SCAN optical spectrum in VASP, 4 runs (102 atoms): 803 to 1,073 s each on 16 vCPUs (AMD EPYC, Intel Xeon)."]}